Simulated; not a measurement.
{"formula": "Cs2Ag2SeS", "space_group": "P2_1/m", "property": "relaxed structure and formation energy", "method": {"name": "r²SCAN+rVV10", "program": "dft"}, "notes": ["A learned potential took the relaxation's first steps, and DFT finished it. No distortion of lower symmetry was looked for, except any that an order of spins or orbitals brings, so the crystal may be unstable against one.", "The hull is built from a list of measured and predicted phases of these elements, in the same method. Most of those were relaxed by a learned potential and then loosely by DFT, which in a few left the potential's cell as it was.", "In our tests the cohesive energies of 22 transition metals missed by 0.4 eV per atom on average, and a compound carries its elements' errors in proportion.", "A label such as Cs1 counts that element's sites, in the structure's order.", "The formation energy is relative to bcc Cs, fcc Ag, trigonal Se and orthorhombic S₈.", "Our list of phases has no other structure of this formula, so none was compared.", "r²SCAN+rVV10 puts Cu's and Ag's filled d levels too high, so such a compound's gap is typically 0.6 to 1.1 eV too narrow, and can close."], "values": {"formation_energy_eV_per_atom": -0.781, "energy_above_hull_meV_per_atom": 28, "cohesive_energy_eV_per_atom": 3.06, "band_gap_eV": 2.24, "gap_is_direct": true, "least_direct_gap_eV": 2.24, "density_g_per_cm3": 4.09, "volume_Å3_per_atom": 40.07, "magnetic_order": "none", "dimensions_of_bonding": 3, "is_polar": false, "nearest_neighbours_Å": {"Ag–S": 2.36, "Ag–Se": 2.47, "Cs–S": 3.46}, "neighbours": {"Cs1": "1 S at 3.46 Å and 3 Se (2 at 3.52 and 1 at 3.62 Å) [CsSSe₃, with angles of 92, 115, 116 and 123°]", "Cs2": "3 S (1 at 3.46 and 2 at 3.48 Å) and 1 Se at 3.57 Å [CsS₃Se, with angles of 93, 112, 117 and 118°]", "Ag1": "2 S at 2.36 Å (180° apart) and 2 Ag at 2.98 Å", "Ag2": "2 Se at 2.47 Å (180° apart) and 2 Ag at 2.98 Å", "Se": "2 Ag at 2.47 Å (74° apart) and 4 Cs (2 at 3.52, 1 at 3.57 and 1 at 3.62 Å) [SeAg₂Cs₄ octahedron, angles 74 to 116°]", "S": "2 Ag at 2.36 Å (78° apart) and 4 Cs (2 at 3.46 and 2 at 3.48 Å) [SAg₂Cs₄ octahedron, angles 78 to 118°]"}, "shortest_distances_of_other_pairs_Å": {"Cs–Ag": 3.92}, "lowest_mixture_of_other_formulas": [{"formula": "CsAgS", "space_group": "Cmcm", "share_of_atoms": 0.5, "formation_energy_eV_per_atom": -0.811, "structure_is_by_analogy": true}, {"formula": "Cs2Ag4Se3", "space_group": "C2/m", "share_of_atoms": 0.3, "formation_energy_eV_per_atom": -0.629, "structure_is_by_analogy": true}, {"formula": "Cs3AgSe2", "space_group": "R-3c", "share_of_atoms": 0.2, "formation_energy_eV_per_atom": -1.07, "structure_is_from": "OQMD"}], "energy_above_that_mixture_meV_per_atom": 28}, "structure": {"cell": {"a": 6.712, "b": 5.957, "c": 12.027, "beta": 89.38}, "sites": [["Cs", "2e", 0.0065, 0.25, 0.6637], ["Cs", "2e", 0.4622, 0.25, 0.1528], ["Ag", "2a", 0, 0, 0], ["Ag", "2d", 0.5, 0, 0.5], ["Se", "2e", 0.7402, 0.25, 0.404], ["S", "2e", 0.7694, 0.25, 0.9203]], "relaxed_in": "r²SCAN+rVV10", "before_relaxation": {"source": "a calculated one from the Open Quantum Materials Database", "space_group": "P2_1/m", "cell": {"a": 7.006, "b": 6.046, "c": 12.165, "beta": 90.19}, "sites": [["Cs", "2e", 0.0068, 0.25, 0.662], ["Cs", "2e", 0.4715, 0.25, 0.1475], ["Ag", "2a", 0, 0, 0], ["Ag", "2d", 0.5, 0, 0.5], ["Se", "2e", 0.7311, 0.25, 0.405], ["S", "2e", 0.7773, 0.25, 0.919]]}}, "notes_on_the_results": {"notes": ["The relaxed crystal is itself among the listed phases, one from OQMD.", "No moments survive from a start with parallel spins.", "The band gap is direct, at Γ."], "on_the_method": {"known_error": "On compounds with a large volume per atom in our tests, it missed measured formation enthalpies by 0.06 eV per atom and volumes by 1.7% on average. Its competing phases and elements may have used any of our builds. Put on one zero, their energies agreed within 0.13 meV per atom in nine of ten, but about one magnetic run in fifty ended in another state."}}, "run_times": {"relaxation_and_ground_state": ["The learned potential PET-MAD, first guess at the structure, which DFT may not use (12 atoms): 10 s on 4 vCPUs (AMD EPYC).", "r²SCAN+rVV10 single point (12 atoms, 24 k-points, spin-polarised): 24 s on 4 vCPUs (Intel Xeon).", "r²SCAN+rVV10 relaxation, 2 runs (12 atoms): 13 s (24 k-points, 6 steps) and 20 s (100 k-points, 2 steps) on 16 vCPUs (Intel Xeon).", "r²SCAN+rVV10 single point with band energies (12 atoms, 24 k-points, bands at 71 k-points): 20 s on 16 vCPUs (Intel Xeon).", "r²SCAN+rVV10 single point with band energies (12 atoms, 24 k-points, bands at 5 k-points): 27 s on 4 vCPUs (Intel Xeon).", "Together these used 18 vCPU-minutes."]}}